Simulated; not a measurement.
{"formula": "K3VO3S", "space_group": "P2_1/m", "property": "point defect", "of": {"defect": "N on O's site", "site": ["O", "2e", 0.6891, 0.25, 0.5157]}, "method": {"name": "HSE06 supercell at one k-point, with the atoms held where r²SCAN left them after a search in PBEsol, and corrected for its size", "program": "VASP 6.6.1, with our DFT code for the band gap and the permittivities, and pydefect 0.10.1 for the correction"}, "notes": ["Charges from +1 to −1 were calculated, in a supercell of 64 atoms whose images lie 11.3 Å apart. There, at one mean-value k-point, away from Γ, VASP relaxed twelve defect structures with PBEsol, and then, with r²SCAN, the best at each charge that the defect held. A relaxation stops, often at its first step in the second functional, once it is predicted to gain under 4 meV more in the first or 8 meV in the second, and that gain is counted. One that runs out of steps may have up to 50 meV left. The size correction (after Kumagai and Oba) uses a static permittivity of 5.9 to 7.6 by axis. Of two sites it is on the one that is lowest at a charge of −1, by 0.02 eV in PBEsol. Its other charges were started only there, and on another site its levels may differ.", "Each charge's spin was chosen at a k-point that splits degenerate levels, and in PBEsol unless another came close there, so a higher one may be the true one. Only the nearest neighbours are listed, so longer bonds may be left out.", "In such a compound of V, HSE06's gap may be too wide as well as too narrow, and the levels' depths err with it.", "The remaining notes are on the crystal's structure and ground state.", "In a chromate or an alkali metal's vanadate, the gap in r²SCAN can be too wide, as four were by 15 to 23% in our tests."], "caution": "Some of these results are doubtful; see the notes after them.", "values": {"host_band_gap_eV": 4.34, "stable_charges": null, "transition_levels": [{"charges": "+1/0", "above_valence_band_eV": null, "below_conduction_band_eV": null}, {"charges": "0/-1", "above_valence_band_eV": 1.76, "below_conduction_band_eV": 2.58}]}, "structure": {"cell": {"a": 6.595, "b": 5.872, "c": 8.77, "beta": 103.12}, "sites": [["K", "2e", 0.1865, 0.25, 0.0313], ["K", "2e", 0.2551, 0.25, 0.4996], ["K", "2e", 0.7194, 0.25, 0.223], ["V", "2e", 0.8019, 0.25, 0.709], ["O", "2e", 0.6891, 0.25, 0.5157], ["O", "4f", 0.0485, 0.5161, 0.2425], ["S", "2e", 0.5556, 0.25, 0.8475]], "relaxed_in": "r²SCAN", "starting_structure": "a calculated one from the Materials Project"}, "ground_state": {"method": "r²SCAN", "program": "our DFT code", "energy_above_hull_meV_per_atom": 0, "magnetic_order": "none"}, "notes_on_the_results": {"notes": ["VASP then ran HSE06 on three of the defect's structures and on the perfect cell, with the atoms held. Those are the states that were stable in r²SCAN or might become so, and the hybrid hasn't tested any other charge. The valence-band top is the perfect cell's highest level, moved by r²SCAN's step from its k-point to the true top, and the gap of 4.3 eV is HSE06's by our DFT code.", "The study in r²SCAN has these doubts. At a charge of +1, but for the move of the valence-band top to HSE06's, holes are bound hardly more deeply than in the perfect crystal, if at all, and may lie on the host. So that charge isn't counted. Whether a charge more positive than 0 is stable isn't known, since that turns on an energy that this method can't give. The hybrid ran only on its structures, so a level beside a charge of +1 isn't settled here either.", "As the Fermi level rises through the gap, the defect's charge seems to go from +1 to 0, then −1. (+1/0) isn't settled, and came out 0.46 eV above the valence-band top and 3.88 eV below the conduction-band bottom. (0/−1) lies 1.76 eV above the valence-band top and 2.58 eV below the conduction-band bottom.", "Counting from the valence-band top, the study from r²SCAN's energies, in the same gap, has (+1/0) at 0.41 eV; (0/−1) at 1.80 eV. Not all of that study's levels are settled.", "At a charge of −1, it has 1 V at 1.68 Å, where O had 1 V at 1.69 Å. At a charge of 0, with one unpaired electron and 63% of the atoms' spin on one N, it has 1 V at 1.77 Å, where O had 1 V at 1.69 Å. At a charge of +1, with two unpaired electrons and 58% of the atoms' spin on one N, it has 1 V at 1.86 Å, where O had 1 V at 1.69 Å.", "At a charge of −1, HSE06 leaves a force of 1.0 eV/Å, net of any in the perfect cell, on an atom, so that state might gain up to some tenths of an eV by relaxing."], "on_the_method": {"known_error": "Only two deep acceptors' levels were checked, which were 0.06 and 0.13 eV deeper than measured."}}, "run_times": {"this_property": ["Our DFT code, r²SCAN single point (16 atoms, 36 k-points): 10 s on 4 vCPUs (Intel Xeon).", "Our DFT code, HSE06 single point with band energies (16 atoms, 18 k-points, bands at 3 k-points): 74 s on 16 vCPUs (AMD EPYC).", "Our DFT code, r²SCAN single point with band energies (16 atoms, 75 k-points, bands at 4 k-points): 15 s on 4 vCPUs (Intel Xeon).", "Our DFT code, r²SCAN DFPT Γ-point phonons, permittivity and Born charges with their ground state (16 atoms, 36 k-points, further k-points of its own for the field's response): 24 s on 16 vCPUs (AMD EPYC).", "pydefect, finite-size charge corrections, 13 runs: 2 s each on 4 vCPUs, summing to 26 s.", "Its runs, timed or not, include those on the perfect crystal, and the semilocal search for the defect's structures."]}}